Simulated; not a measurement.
{"property": "cleavage", "host": "Cu", "host_structure": "fcc", "plane": "(1 1 1)", "series": ["The cleavage of fcc Cu", "The cleavage of fcc crystals on (1 1 1)"], "definition": "The work of separation is the energy to part the crystal at a cut, per unit area, and so is the sum of the two new faces' energies. The rigid one moves the two sides apart with no atom relaxed, and the traction is its slope with the opening. The cut is the one with the lowest relaxed work that was found in the plane's own cell, and the lowest work also counts any wider cell that was searched. Griffith's toughness is the stress intensity at which a sharp mode-I crack on this plane releases the lowest work, by anisotropic elasticity in plane strain. It is given as a range over the directions of the crack's front. It leaves out lattice trapping and plastic flow, so a ductile metal's real toughness is far higher. The z axis is the plane's normal, so a slab's upper face is (1 1 1).", "method": "r²SCAN in VASP 6.6.1 (a patched build), on 8 atoms that are 16.5 Å thick, in a cell of 2.53 × 2.53 Å at 60°, with about 12.5 Å of vacuum once they're apart. The learned potential PET-MAD ranked 1 cut of the plane's own cell, and searched the lowest for other forms, in 32 relaxations from shakes and bursts of heat. It searched 1 doubled cell and the 2×2 one likewise, for reconstructions and stepped cuts, in 179 more. r²SCAN then relaxed the starts that are listed, and every value and structure here is DFT's. No atom was added or removed, and a reconstruction of a longer period would be missed. Proposed forms in which a layer peels off, or a whole dense plane of a clean face slides onto other sites, were left out, since in a metastable crystal they begin another phase. The slab's middle, with 2 of its atoms, was held as in the crystal. The rest was relaxed on 256 k-points, and the energy is on 675 k-points, with Methfessel–Paxton smearing of 0.3 eV and, where its faces differ, a dipole correction. A relaxation had that only if the slab has a gap and its two vacuum levels differ by over 1 eV. The closed cell has the same points in the plane, and its cut was opened by lengthening its third vector, with fewer points along that as it opens, which can move the curve's tail by up to 3% of the work. All values are from plane waves to 600 eV and the PAW dataset Cu_GW. Stresses were corrected for the basis's Pulay stress. The clean cells were run without spin. PBEsol, RPBE and r²SCAN+rVV10 repeated the key energies, and the traction at r²SCAN's peak, as single points on its structures, strained to their own lattices, but for r²SCAN+rVV10, which is on r²SCAN's. The other functionals had the starting moments of r²SCAN's magnetic states, and tried no others. Bader's charges are from critic2. Neighbours are listed out to 3.08 Å, or to 1.22 times the nearest one's distance if that is more, and gaps are those on the k-mesh. There is no spin–orbit coupling, zero-point motion or temperature.", "known_errors": "The main method missed its check against published measurements, most of them taken from abstracts or at second hand: Griffith's toughness was off by 64% (1.3 MPa√m) at the median of 12 measured planes of metallic crystals, and too low in 9, as plastic flow adds to the real one, and the order was right in 60% of the pairs whose measurements differ by over 30%. The plane of lowest toughness was one that is seen to cleave most readily in 36 of 47 crystals. In a sample of planes, a finer k-mesh or a thicker slab moved the work by under 1%, but by 3% where a face reconstructs deeply. Single points in a second code, our DFT code, on the same structures gave most works within 2%, and all within about 4%. With dispersion a slab still attracts its images: twice the vacuum raised such functionals' works by up to 0.013 J/m², which is 3% of a layered crystal's. A harder search of the wider cells was then added wherever a wider form competes, except in metallic elements, but such a plane may have a still lower one. The traction is that of the cut of the lowest rigid work, and on the learned potential another cut's peak is over 10% lower in 4% of planes.", "rigid_work_of_separation_J_per_m2": {"r2SCAN": 3.15, "PBEsol": 3.29, "RPBE": 2.23, "r2SCAN+rVV10": 3.74}, "relaxed_work_of_separation_J_per_m2": {"r2SCAN": 3.14, "PBEsol": 3.29, "RPBE": 2.23, "r2SCAN+rVV10": 3.72}, "agreement_on_the_lowest_work": "The methods span 1.49 J/m², or 48% of their mean size.", "peak_traction_GPa": {"r2SCAN": 22.4, "PBEsol": 23.7, "RPBE": 17.4, "r2SCAN+rVV10": 24.1}, "agreement_on_the_traction": "The methods span 6.7 GPa, or 31% of their mean size.", "opening_at_the_peak_r2SCAN_ang": 0.45, "Griffith_toughness_r2SCAN_MPa_sqrt_m": [0.75, 0.77], "stiffness_along_the_normal_r2SCAN_GPa": 285, "cut": {"bonds_broken_in_the_cell": "3 Cu–Cu of 2.53 Å", "outermost_atoms": "1 Cu on both faces", "gap_between_its_atomic_planes_ang": 2.06, "bonds_broken_per_nm2": 54.3, "rigid_work_per_broken_bond_r2SCAN_eV": 0.36}, "perfect_crystal_r2SCAN": {"space_group": "Fm-3m (225)", "conventional_cell_to_which_the_indices_refer": {"a_ang": 3.573}, "atoms": [{"element": "Cu", "neighbours_ang": "12 Cu at 2.527", "bader_charge_e": 0.0}]}, "rigid_opening_r2SCAN": {"columns": ["opening_ang", "energy_J_per_m2", "traction_GPa"], "rows": ["0 | 0.0 | -0.03", "0.15 | 0.114 | 13.7", "0.3 | 0.377 | 20.2", "0.45 | 0.7 | 22.4", "0.6 | 1.033 | 21.8", "0.8 | 1.444 | 19.2", "1.05 | 1.876 | 15.2", "1.4 | 2.325 | 10.4", "1.9 | 2.722 | 5.96", "2.6 | 2.996 | 2.39", "3.6 | 3.117 | 0.62", "apart | 3.15 | –"]}, "starts_on_the_coarser_mesh_r2SCAN": [{"start": "the rigid cut", "work_J_per_m2": 3.14, "ended": "as the one given"}, {"start": "a shake of the best", "work_J_per_m2": 3.14}], "relaxed_slab_r2SCAN": {"work_function_eV": 4.85, "outermost_atoms_of_either_face": [{"element": "Cu", "depth_ang": 0.0, "moved_outwards_ang": -0.04, "moved_sideways_ang": 0.0, "neighbours_ang": "3 Cu at 2.511, 6 Cu at 2.527", "bader_charge_e": -0.03}, {"element": "Cu", "depth_ang": 2.04, "moved_outwards_ang": -0.02, "moved_sideways_ang": 0.0, "neighbours_ang": "6 Cu at 2.515, 6 Cu at 2.527", "bader_charge_e": 0.02}], "structure": {"cell_ang": [[2.527, 0.0, 0.0], [1.263, 2.188, 0.0], [0.0, 0.0, 26.9]], "atoms_ang": ["Cu 1.263 0.729 6.286", "Cu 2.527 1.459 8.329", "Cu 3.790 2.188 10.383", "Cu 5.053 2.918 12.439", "Cu 6.317 3.647 14.502", "Cu 7.580 4.376 16.558", "Cu 8.844 5.106 18.612", "Cu 10.107 5.835 20.656"]}}, "run_times": ["r²SCAN relaxation of the crystal, in VASP (1 atoms): 227 s on 16 vCPUs (AMD EPYC).", "a search of cuts and their faces on the learned potential PET-MAD (8 atoms): 72 s on 16 vCPUs (AMD EPYC).", "r²SCAN relaxation of a slab, in VASP (8 atoms): 132 s on 16 vCPUs (AMD EPYC).", "r²SCAN relaxation of a slab, from a shake, in VASP (8 atoms): 615 s on 16 vCPUs (AMD EPYC).", "r²SCAN single point of the closed cell, in VASP (8 atoms): 384 s on 16 vCPUs (AMD EPYC).", "r²SCAN single point of a slab, in VASP, 2 runs (8 atoms): 145 to 158 s each on 16 vCPUs (AMD EPYC).", "r²SCAN single point of a partly opened cut, in VASP, 10 runs (8 atoms): 195 to 606 s each on 16 vCPUs (AMD EPYC).", "PBEsol relaxation of the crystal, in VASP (1 atoms): 38 s on 16 vCPUs (AMD EPYC).", "PBEsol single point of the closed cell, in VASP (8 atoms): 220 s on 16 vCPUs (AMD EPYC).", "PBEsol single point of a slab, in VASP, 2 runs (8 atoms): 75 to 84 s each on 16 vCPUs (AMD EPYC).", "PBEsol single point of a partly opened cut, in VASP (8 atoms): 167 s on 16 vCPUs (AMD EPYC).", "RPBE relaxation of the crystal, in VASP (1 atoms): 43 s on 16 vCPUs (AMD EPYC).", "RPBE single point of the closed cell, in VASP (8 atoms): 176 s on 16 vCPUs (AMD EPYC).", "RPBE single point of a slab, in VASP, 2 runs (8 atoms): 88 to 123 s each on 16 vCPUs (AMD EPYC).", "RPBE single point of a partly opened cut, in VASP (8 atoms): 289 s on 16 vCPUs (AMD EPYC).", "r²SCAN+rVV10 single point of the closed cell, in VASP (8 atoms): 444 s on 16 vCPUs (AMD EPYC).", "r²SCAN+rVV10 single point of a slab, in VASP, 2 runs (8 atoms): 177 to 225 s each on 16 vCPUs (AMD EPYC).", "r²SCAN+rVV10 single point of a partly opened cut, in VASP (8 atoms): 535 s on 16 vCPUs (AMD EPYC).", "a search of faces in a wider cell on the learned potential PET-MAD, 2 runs (16 to 32 atoms): 121 to 351 s each on 16 vCPUs (AMD EPYC).", "r²SCAN phonons and stiffness of the unstrained crystal, in VASP (32 atoms): 7,975 s on 32 vCPUs (AMD EPYC)."]}